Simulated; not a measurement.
{"formula": "Bi2Ti2O7", "space_group": "C2/m", "property": "phonon spectrum", "method": {"name": "harmonic phonons by finite displacements in r²SCAN", "program": "Our DFT code for the forces and phonopy 4.13 for the interpolation, with our own scripts for the force constants and sums", "known_error": "In our tests of r²SCAN, 11 of 136 crystals with a measured structure had an imaginary mode, and in 7 crystals whose lowest mode was at 20i to 73i cm⁻¹, VASP's lay within 9 cm⁻¹ of it."}, "notes": ["The force constants are from frozen waves at 9 distinct wavevectors, on a superlattice that is at least 11 Å across.", "The LO–TO splitting is from Born charges and ε∞ found by perturbation theory in our DFT code with r²SCAN.", "The optical frequencies at Γ are without the shift of the longitudinal modes.", "The zone's boundary is listed only where a wave doubles the cell.", "The dispersion's lines are in the reciprocal axes of the conventional cell, and run from Γ up to the wave that doubles the primitive cell. A point with * is interpolated, which is least sure for the lowest branches, and can make a real mode imaginary. At ζ = 0 the longitudinal modes have their shift for that direction.", "A negative frequency is an imaginary one.", "Wavevectors q are in the reciprocal axes of the conventional cell.", "The vibrations are calculated without spin–orbit coupling, which can shift them with such heavy atoms.", "The remaining notes are on the crystal's structure and ground state.", "With spin–orbit coupling a gap in r²SCAN is usually too narrow, so it needn't be nearer the real one than the gap without."], "caution": "Some of these results are doubtful; see the notes after them.", "values": {"has_imaginary_modes": true, "most_imaginary_frequency_cm-1": -36, "most_imaginary_at": "q = (1, 0, 1/2)", "highest_frequency_cm-1": 871, "optical_frequencies_at_gamma_cm-1": [66, 78, 101, 113, 118, 137, 150, 164, 173, 191, 198, 205, 225, 293, 309, 311, 319, 342, 353, 381, 418, 450, 497, 564, 630, 638, 650, 654, 783, 831], "highest_longitudinal_frequency_at_gamma_cm-1": 871, "frequencies_at_zone_boundary_cm-1": {"q = (1, 0, 1/2)": [-36, 34, 70, 88, 89, 102, 118, 142, 149, 157, 179, 182, 212, 215, 230, 244, 245, 273, 315, 320, 343, 377, 422, 432, 451, 457, 580, 636, 637, 683, 753, 778, 837], "q = (1, 0, 0)": [32, 46, 64, 77, 85, 108, 138, 141, 151, 175, 177, 188, 221, 227, 237, 242, 279, 291, 302, 318, 364, 377, 378, 412, 428, 475, 574, 597, 629, 663, 799, 800, 839], "q = (1/2, 1/2, 0)": [36, 50, 63, 74, 94, 99, 117, 134, 134, 148, 176, 193, 210, 225, 235, 248, 268, 305, 310, 323, 356, 380, 387, 408, 419, 472, 583, 629, 641, 726, 727, 781, 858], "q = (0, 0, 1/2)": [38, 40, 53, 73, 108, 112, 128, 131, 154, 156, 157, 183, 209, 224, 250, 257, 260, 272, 299, 310, 331, 376, 386, 422, 445, 485, 603, 608, 637, 687, 767, 802, 854], "q = (1/2, 1/2, 1/2)": [58, 66, 70, 80, 83, 109, 125, 130, 138, 161, 177, 184, 209, 217, 224, 244, 284, 284, 316, 325, 358, 364, 373, 421, 431, 470, 576, 634, 643, 708, 710, 802, 845]}, "dispersion_cm-1": {"(ζ, 0, 0)": {"ζ = 0": [0, 0, 0, 66, 78, 113, 118, 137, 139, 164, 173, 174, 196, 198, 205, 269, 293, 311, 312, 319, 342, 381, 386, 418, 450, 497, 585, 638, 650, 654, 756, 783, 871], "ζ = 1/4*": [-13, 32, 62, 64, 75, 105, 122, 129, 136, 156, 164, 187, 197, 213, 216, 266, 294, 300, 321, 326, 343, 379, 391, 417, 437, 481, 588, 636, 637, 686, 758, 771, 869], "ζ = 1/2*": [33, 54, 57, 72, 93, 100, 118, 128, 130, 156, 168, 200, 200, 222, 244, 262, 278, 309, 312, 329, 362, 368, 387, 415, 434, 450, 587, 620, 639, 722, 737, 778, 860], "ζ = 1": [32, 46, 64, 77, 85, 108, 138, 141, 151, 175, 177, 188, 221, 227, 237, 242, 279, 291, 302, 318, 364, 377, 378, 412, 428, 475, 574, 597, 629, 663, 799, 800, 839]}, "(0, ζ, 0)": {"ζ = 0": [0, 0, 0, 66, 78, 101, 113, 121, 137, 150, 173, 177, 191, 198, 222, 225, 293, 309, 311, 319, 353, 381, 390, 418, 450, 502, 564, 630, 638, 654, 783, 802, 831], "ζ = 5/12*": [-32, 32, 45, 58, 76, 114, 120, 130, 151, 157, 160, 184, 213, 217, 226, 228, 267, 295, 311, 331, 359, 360, 395, 417, 448, 489, 567, 618, 644, 649, 784, 805, 837], "ζ = 1/2*": [-30, 37, 52, 59, 77, 119, 119, 133, 153, 159, 160, 184, 217, 220, 232, 235, 258, 296, 310, 331, 355, 362, 394, 416, 445, 486, 568, 613, 641, 653, 786, 805, 838], "ζ = 1": [32, 46, 64, 77, 85, 108, 138, 141, 151, 175, 177, 188, 221, 227, 237, 242, 279, 291, 302, 318, 364, 377, 378, 412, 428, 475, 574, 597, 629, 663, 799, 800, 839]}, "(0, 0, ζ)": {"ζ = 0": [0, 0, 0, 66, 78, 101, 113, 118, 137, 156, 164, 173, 198, 205, 212, 259, 293, 311, 312, 319, 342, 354, 381, 418, 450, 497, 601, 638, 650, 654, 783, 797, 848], "ζ = 1/4": [23, 43, 61, 72, 78, 107, 118, 125, 130, 161, 161, 178, 199, 221, 237, 254, 274, 293, 310, 312, 335, 368, 384, 421, 447, 491, 601, 622, 638, 677, 775, 800, 851], "ζ = 1/2": [38, 40, 53, 73, 108, 112, 128, 131, 154, 156, 157, 183, 209, 224, 250, 257, 260, 272, 299, 310, 331, 376, 386, 422, 445, 485, 603, 608, 637, 687, 767, 802, 854]}}, "density_of_states": {"bin_width_cm-1": 50, "percent_of_modes": [4, 11, 12, 9, 10, 8, 7, 8, 6, 3, 0, 3, 6, 3, 2, 4, 3, 1], "percent_imaginary": 0.3}, "mean_frequency_cm-1": null, "zero_point_energy_meV_per_atom": null, "vibrational_entropy_J_per_K_mol_atoms": null, "isochoric_heat_capacity_J_per_K_mol_atoms": null}, "structure": {"cell": {"a": 7.598, "b": 8.203, "c": 5.18, "beta": 96.2}, "sites": [["Bi", "4g", 0, 0.2845, 0], ["Ti", "4i", 0.2391, 0, 0.4594], ["O", "2c", 0, 0, 0.5], ["O", "4i", 0.3922, 0, 0.7719], ["O", "8j", 0.2254, 0.3279, 0.7408]], "relaxed_in": "r²SCAN", "starting_structure": "a calculated one from the Alexandria database"}, "ground_state": {"method": "r²SCAN", "program": "our DFT code", "energy_above_hull_meV_per_atom": 47, "magnetic_order": "none"}, "notes_on_the_results": {"notes": ["There are imaginary modes at 1 of the 9 wavevectors that were calculated. The lowest calculated mode is 36i cm⁻¹ at q = (1, 0, 1/2). It has 37% of its kinetic energy on Bi, 34% on Ti and 28% on O. So the crystal would distort at 0 K, unless zero-point motion prevents it. Heat can make such a structure stable, which harmonic phonons can't show.", "The sums over the modes don't count as values, since they need every mode to be real. With every imaginary mode, which is 0.3% of all, taken as a real one of the same size, the sums over the zone give a mean frequency of 327 cm⁻¹, a zero-point energy of 60.8 meV per atom, and at 298 K an entropy of 24.2 and a heat capacity of 19.6 J/(K·mol of atoms). The lowest gap in the spectrum runs from 502 to 563 cm⁻¹.", "The remaining notes are on the crystal's structure and ground state.", "Another structure of this formula, one from the Materials Project in space group Pna2_1, lies 29 meV per atom below the crystal.", "Without spin–orbit coupling, a wide gap in r²SCAN of an oxide of Bi is typically within about 10% of the measured edge of absorption."]}, "run_times": {"this_property": ["Our DFT code, r²SCAN single point, 23 runs (11 atoms, 128 k-points): 12 to 37 s each on 4 vCPUs, summing to 9.3 min.", "Our DFT code, r²SCAN single point, 31 runs (22 atoms, 64 k-points): 12 to 26 s each on 16 vCPUs (AMD EPYC), summing to 7.8 min.", "Our DFT code, r²SCAN single point, 73 runs: from 13 s (22 atoms, 64 k-points) to 63 s (44 atoms, 32 k-points) on 16 vCPUs (AMD EPYC), summing to 35 min.", "Our DFT code, r²SCAN DFPT permittivity and Born charges with their ground state (11 atoms, 54 k-points, further k-points of its own for the field's response): 11 s on 16 vCPUs (AMD EPYC).", "phonopy, phonon spectrum and thermal properties from given force constants (11 atoms): 4 s on 4 vCPUs (AMD EPYC).", "phonopy, phonon density of states from given force constants (11 atoms): 4 s on 4 vCPUs (Intel Xeon).", "phonopy, phonon dispersion from given force constants (11 atoms): 2 s on 4 vCPUs (AMD EPYC).", "Together these used 12 vCPU-hours."]}}